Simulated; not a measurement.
{"material": "In₂Se₃-oct on GeBi₂Te₄", "family": "stacked monolayers of unlike semiconductors", "design": {"first": "GeBi2Te4", "second": "In2Se3-oct"}, "what": "The band offsets of one monolayer on another. The barrier for an electron is the second sheet's conduction edge less the first's, and for a hole the first's valence edge less the second's. Where a sheet's two faces are of different elements, the one named last faces the other sheet. A polar sheet's free structure may be given either way up. No sheet's stability was tested. Structures are Cartesian, in Å.", "method": "The programs are VASP 6.6.1 (our patched build r9) and our DFT code, both without spin polarisation. Each free sheet is relaxed in r²SCAN+rVV10 in VASP, within its structure type, after a rough relaxation in PBEsol. Its band edges against the vacuum are from HSE06 in VASP, plus a shift by spin–orbit coupling. Its r²SCAN edges, which are given for comparison, are also VASP's, without the coupling. For GeBi₂Te₄, the spin–orbit shift is the difference between HSE06's bands with and without the coupling, in our DFT code. That sheet's bands are then interpolated onto a finer k-mesh, with the help of r²SCAN's bands with the coupling, also from our DFT code. For In₂Se₃-oct, the spin–orbit shift is from r²SCAN in VASP. The rise in the vacuum level across In₂Se₃-oct is from HSE06 in VASP, without the coupling. A slightly strained common cell gives the spacing, the binding and the dipole that joining makes, which is added to the offsets. The stack is relaxed in r²SCAN+rVV10 in VASP, with no dipole correction, and then in our DFT code, with a dipole correction, to forces of 0.03 eV/Å. Its binding and dipole are from single points in r²SCAN+rVV10 in our DFT code, with a dipole correction and without spin–orbit coupling. The common cell stands for a twisted or incommensurate stack, on which the spacing and binding depend. The sheets' mixing of states and screening of each other are left out, as are excitons, and an alloy is one ordered cell. The check against measurements used only VASP, with spin–orbit shifts from r²SCAN, so the steps in our DFT code are untested against measurement.", "check_against_measurements": {"summary": "No barrier for electrons was scored against a measurement in this family. Five between dichalcogenides of Mo, W or Pt were missed by 0.07 eV on average (Baranowski 2017, Li 2021, Catanzaro 2023, Zhao 2024, Zhang 2025). The one that was found for another sheet, from MoS₂ into BN, is converted from two measurements for holes that disagree (Xing 2020, Huberich 2026), and the calculation is 1.3 eV under their mean. The barrier for holes failed its check, mostly through doubtful measurements that it missed by up to 2.8 eV, as from WSe₂ into SnS₂ (Zribi 2019). It was 0.4 to 0.5 eV too small into BN from three dichalcogenides (Ulstrup 2019, Sushko 2020, Magorrian 2022), and 0.4 too large from MoSe₂ into PbI₂ (Xiao 2020). From WS₂ into GaS it is 0.97 eV, against 0.58 for stoichiometric GaS and 0.92 for a sulphur-poor film (Lu 2021). The least change below is a guess from those misses. No binding energy was checked.", "properties": {"barrier for electrons": {"bar": "unchecked", "least_change_taken_as_resolved": "0.6 eV"}}, "failed": {"barrier for holes": "an error in a change of 1.12 eV, against a bar of 0.35 and 1.07 for predicting no change, mostly through three doubtful measurements among nine"}}, "caution": "Some of these results are doubtful; see the notes after them.", "first": {"name": "GeBi2Te4", "formula": "GeBi2Te4", "structure_type": "seven planes, like GeBi₂Te₄", "edges_against_the_facing_vacuum_eV": {"r2SCAN": {"valence": -5.325, "conduction": -4.1}, "HSE06": {"valence": -5.469, "conduction": -4.064}, "HSE06_with_spin_orbit_shift": {"valence": -5.32, "conduction": -4.788}}, "edges_in_this_cell's_zone": ["0.39 Å⁻¹ from Γ", "Γ"], "gap_eV": 0.532, "least_direct_gap_eV": 0.641, "vacuum_rise_from_far_to_facing_side_eV": -0.0, "before_relaxing": {"symbols": ["Ge", "Te", "Te", "Bi", "Bi", "Te", "Te"], "cell": [[4.359044, 0.0, 0.0], [-2.179522, 3.775043, 0.0], [0.0, 0.0, 25.003277]], "positions": [[0.0, -0.0, 12.501639], [0.0, 2.516695, 10.839221], [2.179522, 1.258348, 14.164056], [2.179522, 1.258348, 8.738239], [0.0, 2.516695, 16.265038], [0.0, -0.0, 7.0], [0.0, -0.0, 18.003277]]}, "relaxed": {"symbols": ["Ge", "Te", "Te", "Bi", "Bi", "Te", "Te"], "cell": [[4.322099, 0.0, 0.0], [-2.161049, 3.743047, 0.0], [0.0, 0.0, 25.002492]], "positions": [[0.0, 0.0, 12.501247], [0.0, 2.495365, 10.846058], [2.161049, 1.247682, 14.156435], [2.161049, 1.247682, 8.742916], [-0.0, 2.495365, 16.259577], [0.0, 0.0, 7.000001], [0.0, 0.0, 18.002493]]}}, "second": {"name": "In2Se3-oct", "formula": "In2Se3", "structure_type": "the polar α form, whose octahedral In is nearer the other sheet for oct, and whose tetrahedral In for tet", "edges_against_the_facing_vacuum_eV": {"r2SCAN": {"valence": -6.705, "conduction": -5.499}, "HSE06": {"valence": -6.989, "conduction": -5.432}, "HSE06_with_spin_orbit_shift": {"valence": -6.934, "conduction": -5.43}}, "edges_in_this_cell's_zone": ["Γ", "Γ"], "gap_eV": 1.504, "least_direct_gap_eV": 1.504, "vacuum_rise_from_far_to_facing_side_eV": 1.433, "before_relaxing": {"symbols": ["Se", "In", "Se", "In", "Se"], "cell": [[4.0348, 0.0, 0.0], [-2.0174, 3.494239, 0.0], [0.0, 0.0, 20.217328]], "positions": [[0.0, 0.0, 7.0], [0.0, 2.329493, 8.199109], [0.0, 2.329493, 10.819109], [2.0174, 1.164746, 12.018218], [0.0, 0.0, 13.217328]]}, "relaxed": {"symbols": ["Se", "In", "Se", "In", "Se"], "cell": [[4.032916, 0.0, 0.0], [-2.016458, 3.492607, 0.0], [0.0, 0.0, 20.744168]], "positions": [[0.0, 0.0, 7.0], [-0.0, 2.328405, 8.237844], [-0.0, 2.328405, 10.748834], [2.016458, 1.164202, 12.42927], [0.0, 0.0, 13.744168]]}}, "alignment": "type II or III, which this method doesn't settle. In the free sheets the conduction edge of In₂Se₃-oct is 0.11 eV below the valence edge of GeBi₂Te₄, and with the dipole it is 0.07 eV above", "barriers_from_first_into_second_eV": {"electron": -0.461, "hole": 1.433}, "stack": {"principal_strains": [[0.0294, 0.0294], [-0.027, -0.027]], "spacing_A": 3.417, "rigid_binding_meV_per_A2": 14.03, "rise_of_second_sheet_by_the_dipole_eV": 0.181, "before_relaxing": {"symbols": ["Ge", "Te", "Te", "Bi", "Bi", "Te", "Te", "Ge", "Te", "Te", "Bi", "Bi", "Te", "Te", "Ge", "Te", "Te", "Bi", "Bi", "Te", "Te", "Ge", "Te", "Te", "Bi", "Bi", "Te", "Te", "Ge", "Te", "Te", "Bi", "Bi", "Te", "Te", "Ge", "Te", "Te", "Bi", "Bi", "Te", "Te", "Ge", "Te", "Te", "Bi", "Bi", "Te", "Te", "Se", "In", "Se", "In", "Se", "Se", "In", "Se", "In", "Se", "Se", "In", "Se", "In", "Se", "Se", "In", "Se", "In", "Se", "Se", "In", "Se", "In", "Se", "Se", "In", "Se", "In", "Se", "Se", "In", "Se", "In", "Se", "Se", "In", "Se", "In", "Se", "Se", "In", "Se", "In", "Se"], "cell": [[11.771648, 0.0, 0.0], [-5.885824, 10.194547, 0.0], [0.0, 0.0, 35.17566]], "positions": [[7.567488, 1.456364, 12.501246], [5.044992, 0.970909, 10.846057], [5.885825, 3.398182, 14.156434], [5.885825, 3.398182, 8.742915], [5.044992, 0.970909, 16.259576], [7.567488, 1.456364, 7.0], [7.567488, 1.456364, 18.002492], [6.726656, 5.825456, 12.501246], [4.20416, 5.340001, 10.846057], [5.044993, 7.767274, 14.156434], [5.044993, 7.767274, 8.742915], [4.20416, 5.340001, 16.259576], [6.726656, 5.825456, 7.0], [6.726656, 5.825456, 18.002492], [3.363328, 2.912728, 12.501246], [0.840832, 2.427273, 10.846057], [1.681665, 4.854546, 14.156434], [1.681665, 4.854546, 8.742915], [0.840832, 2.427273, 16.259576], [3.363328, 2.912728, 7.0], [3.363328, 2.912728, 18.002492], [0.0, 0.0, 12.501246], [3.363328, 9.709092, 10.846057], [10.089985, 1.941818, 14.156434], [10.089985, 1.941818, 8.742915], [3.363328, 9.709092, 16.259576], [0.0, 0.0, 7.0], [0.0, 0.0, 18.002492], [2.522496, 7.28182, 12.501246], [-0.0, 6.796365, 10.846057], [0.840833, 9.223638, 14.156434], [0.840833, 9.223638, 8.742915], [-0.0, 6.796365, 16.259576], [2.522496, 7.28182, 7.0], [2.522496, 7.28182, 18.002492], [-0.840832, 4.369092, 12.501246], [8.40832, 3.883637, 10.846057], [-2.522496, 6.31091, 14.156434], [-2.522496, 6.31091, 8.742915], [8.40832, 3.883637, 16.259576], [-0.840832, 4.369092, 7.0], [-0.840832, 4.369092, 18.002492], [-1.681664, 8.738184, 12.501246], [-4.20416, 8.252728, 10.846057], [2.522497, 0.485454, 14.156434], [2.522497, 0.485454, 8.742915], [-4.20416, 8.252728, 16.259576], [-1.681664, 8.738184, 7.0], [-1.681664, 8.738184, 18.002492], [-3.613883, 6.966365, 28.17566], [-1.651941, 5.833637, 26.937816], [-1.651941, 5.833637, 24.426826], [8.157765, 4.70091, 22.74639], [-3.613883, 6.966365, 21.431492], [0.31, 6.966365, 28.17566], [2.271942, 5.833637, 26.937816], [2.271942, 5.833637, 24.426826], [0.31, 4.70091, 22.74639], [0.31, 6.966365, 21.431492], [4.233883, 6.966365, 28.17566], [6.195824, 5.833637, 26.937816], [6.195824, 5.833637, 24.426826], [4.233883, 4.70091, 22.74639], [4.233883, 6.966365, 21.431492], [-1.651941, 3.568182, 28.17566], [0.31, 2.435455, 26.937816], [0.31, 2.435455, 24.426826], [10.119707, 1.302728, 22.74639], [-1.651941, 3.568182, 21.431492], [2.271941, 3.568182, 28.17566], [4.233883, 2.435455, 26.937816], [4.233883, 2.435455, 24.426826], [2.271941, 1.302728, 22.74639], [2.271941, 3.568182, 21.431492], [6.195824, 3.568182, 28.17566], [8.157766, 2.435455, 26.937816], [8.157766, 2.435455, 24.426826], [6.195824, 1.302728, 22.74639], [6.195824, 3.568182, 21.431492], [0.31, 0.17, 28.17566], [-3.613882, 9.23182, 26.937816], [-3.613882, 9.23182, 24.426826], [6.195824, 8.099093, 22.74639], [0.31, 0.17, 21.431492], [4.233883, 0.17, 28.17566], [0.31, 9.23182, 26.937816], [0.31, 9.23182, 24.426826], [-1.651942, 8.099093, 22.74639], [4.233883, 0.17, 21.431492], [8.157766, 0.17, 28.17566], [4.233883, 9.23182, 26.937816], [4.233883, 9.23182, 24.426826], [2.271941, 8.099093, 22.74639], [8.157766, 0.17, 21.431492]]}, "relaxed": {"symbols": ["Ge", "Te", "Te", "Bi", "Bi", "Te", "Te", "Ge", "Te", "Te", "Bi", "Bi", "Te", "Te", "Ge", "Te", "Te", "Bi", "Bi", "Te", "Te", "Ge", "Te", "Te", "Bi", "Bi", "Te", "Te", "Ge", "Te", "Te", "Bi", "Bi", "Te", "Te", "Ge", "Te", "Te", "Bi", "Bi", "Te", "Te", "Ge", "Te", "Te", "Bi", "Bi", "Te", "Te", "Se", "In", "Se", "In", "Se", "Se", "In", "Se", "In", "Se", "Se", "In", "Se", "In", "Se", "Se", "In", "Se", "In", "Se", "Se", "In", "Se", "In", "Se", "Se", "In", "Se", "In", "Se", "Se", "In", "Se", "In", "Se", "Se", "In", "Se", "In", "Se", "Se", "In", "Se", "In", "Se"], "cell": [[11.771648, 0.0, 0.0], [-5.885824, 10.194547, 0.0], [0.0, 0.0, 35.198439]], "positions": [[7.507458, 1.309256, 12.464196], [5.056727, 0.847613, 10.847676], [5.893535, 3.273562, 14.097798], [5.891551, 3.277911, 8.815796], [5.050086, 0.856043, 16.134533], [7.572652, 1.333183, 7.127112], [7.563287, 1.356413, 17.806033], [6.774208, 5.689423, 12.447548], [4.206498, 5.210917, 10.847746], [5.036014, 7.646599, 14.094904], [5.04166, 7.638455, 8.802707], [4.211475, 5.211126, 16.165714], [6.728248, 5.70185, 7.129554], [6.725042, 5.710526, 17.835792], [3.330953, 2.821256, 12.468841], [0.847392, 2.305786, 10.858904], [1.688083, 4.71726, 14.08202], [1.693717, 4.72947, 8.804171], [0.845836, 2.302384, 16.101581], [3.369375, 2.786936, 7.126289], [3.386212, 2.762619, 17.820483], [-5.880683, 10.068921, 12.501836], [3.363759, 9.581346, 10.854723], [10.103019, 1.825175, 14.097631], [10.093158, 1.825429, 8.786086], [3.3608, 9.577893, 16.115136], [0.001475, -0.124493, 7.122407], [5.86861, 10.05345, 17.773906], [2.537255, 7.213143, 12.458495], [0.002466, 6.672202, 10.847643], [0.84232, 9.103604, 14.055888], [0.841873, 9.103176, 8.810759], [0.000727, 6.677262, 16.144751], [2.523716, 7.154926, 7.125573], [2.503491, 7.161222, 17.826173], [-0.803085, 4.231427, 12.479869], [8.406666, 3.768155, 10.850212], [-2.522034, 6.192433, 14.070412], [-2.523276, 6.184757, 8.813315], [8.401347, 3.766751, 16.138632], [-0.839104, 4.246692, 7.124964], [-0.808535, 4.264785, 17.796488], [-1.679847, 8.582532, 12.461293], [-4.204805, 8.12381, 10.852579], [2.523305, 0.353906, 14.087728], [2.526559, 0.356901, 8.788325], [-4.19794, 8.122827, 16.124031], [-1.677316, 8.614177, 7.125022], [-1.676903, 8.602913, 17.822071], [-3.609279, 7.092404, 28.097908], [-1.651534, 5.9576, 26.787897], [-1.673786, 5.98697, 24.281582], [8.131986, 4.846519, 22.567257], [-3.615098, 7.11612, 21.204033], [0.306323, 7.106947, 28.078247], [2.276376, 5.985169, 26.783467], [2.267078, 5.951272, 24.276029], [0.266607, 4.841269, 22.594358], [0.296473, 7.085811, 21.182389], [4.240199, 7.089482, 28.103807], [6.20228, 5.966849, 26.792787], [6.182187, 5.962359, 24.283359], [4.225556, 4.830478, 22.54155], [4.277631, 7.110035, 21.206325], [-1.673707, 3.710887, 28.122571], [0.302466, 2.574176, 26.855154], [0.315168, 2.585, 24.35366], [10.115096, 1.417767, 22.705585], [-1.687469, 3.648763, 21.270979], [2.275513, 3.730559, 28.112142], [4.216667, 2.583677, 26.798768], [4.259491, 2.580487, 24.290977], [2.288945, 1.464822, 22.646238], [2.225585, 3.715783, 21.229052], [6.18043, 3.709512, 28.104397], [8.142584, 2.561721, 26.82366], [8.138316, 2.585669, 24.318292], [6.214209, 1.418907, 22.561633], [6.18832, 3.680791, 21.191222], [0.317323, 0.301378, 28.140628], [-3.615573, 9.367246, 26.818409], [-3.598042, 9.367719, 24.314662], [6.213089, 8.241212, 22.621283], [0.319423, 0.337035, 21.310417], [4.238625, 0.316559, 28.096276], [0.298586, 9.37227, 26.776284], [0.316513, 9.359529, 24.269933], [-1.645859, 8.252301, 22.54804], [4.219256, 0.336027, 21.207458], [8.138666, 0.293673, 28.111225], [4.239633, 9.372033, 26.838003], [4.220979, 9.332941, 24.335651], [2.271988, 8.188415, 22.558627], [8.202554, 0.274578, 21.251338]]}}, "notes_on_the_results": {"warnings": ["Whatever its alignment is said to be, the junction has next to no gap, by HSE06's or r²SCAN's edges or at the k-points of the strained stack. Electrons can then cross between the sheets, which the stack's coarse k-mesh counts badly, so the dipole, the barriers and the type of alignment are unreliable."]}, "run_times": ["HSE06 bands of a free sheet in our DFT code, on 12×12 k-points (7 atoms): 44 s on 16 vCPUs (Intel Xeon).", "HSE06 bands of a free sheet with spin–orbit coupling in our DFT code, on 12×12 k-points (7 atoms): 2,138 s on 16 vCPUs (Intel Xeon).", "r²SCAN bands of a free sheet with spin–orbit coupling in our DFT code, on 24×24 k-points (7 atoms): 29 s on 16 vCPUs (Intel Xeon).", "relaxation in r²SCAN+rVV10, in our DFT code (94 atoms): 100 s on 16 vCPUs (AMD EPYC).", "single point in r²SCAN+rVV10, in our DFT code, 3 runs (45 to 94 atoms): 26 to 72 s each on 16 vCPUs (AMD EPYC, Intel Xeon)."]}